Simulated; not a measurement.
{"formula": "V2Ni4Pt3", "space_group": "C2/m", "property": "orbital make-up of the electronic states", "method": {"name": "r²SCAN, with Löwdin's projections of the states", "program": "our DFT code", "known_error": "In our tests on 61 crystals, our DFT code and VASP agreed within 0.05 eV on a centre and 1 point on a share nine times in ten, but another choice of orbitals often changes a share by 10 to 60% of itself, and typically moves a centre by 0.1 eV, or by 0.3 for an early metal's d and 0.7 for a metal's p."}, "notes": ["Our DFT code projects the states on free atoms' orbitals, made orthogonal by Löwdin's method, and our own script averages over energy, so counts and shares are approximate.", "A shell's centre is the mean energy of the middle 80% of its filled states, over all its element's atoms, and its marks are the means around their 10% and 90% points. Its count includes its share of the bonds, so a formally empty shell has one too.", "Energies are from the Fermi level, and states are counted down to −12 eV, or −17 for V 3d. A shell may have gaps between its marks, so its centre is a mean and needn't be a level. Weight in a distant band can pull a mark far out, and the centre too.", "Densities of states are of both spins, and are converged to about 5%, except beside narrow peaks and in dips. Those at the Fermi level are averaged over about 0.1 eV, so beside a steep edge they take in its tail.", "The rest of the states lies in shells that aren't named, such as most elements' outer s, or in no orbital, as between the atoms. Most metals' empty p shells aren't projected on, so their neighbours' counts and shares take in part of that weight.", "These states are calculated without spin–orbit coupling, which would split Pt 5d."], "structure": {"cell": {"a": 8.274, "b": 3.656, "c": 7.919, "beta": 109.01}, "sites": [["V", "4i", 0.3305, 0, 0.7775], ["Ni", "4i", 0.0051, 0, 0.6821], ["Ni", "4i", 0.3318, 0, 0.1031], ["Pt", "2a", 0, 0, 0], ["Pt", "4i", 0.3311, 0, 0.4326]], "relaxed_in": "r²SCAN", "starting_structure": "a calculated one from the Alexandria database"}, "values": {"filled_shells": {"V 3d": {"electrons_per_atom": 3.9, "centre_eV": -2.48, "lower_mark_eV": -5.5, "upper_mark_eV": -0.4}, "Ni 3d": {"electrons_per_atom": 8.8, "centre_eV": -1.84, "lower_mark_eV": -4.0, "upper_mark_eV": -0.5}, "Pt 5d": {"electrons_per_atom": 8.9, "centre_eV": -4.23, "lower_mark_eV": -6.0, "upper_mark_eV": -1.3}}, "states_at_the_fermi_level_per_eV_per_atom": 0.78, "mean_states_per_eV_per_atom_in_ranges_from_the_fermi_level": {"−1.5 to 0 eV": 1.56, "−0.3 to 0 eV": 1.01, "0 to 0.3 eV": 0.66, "0 to 1.5 eV": 1.12}, "shares_at_the_fermi_level_percent": {"Ni 3d": 42, "V 3d": 26, "Pt 5d": 21, "the rest": 11}, "states_at_the_fermi_level_per_eV_per_atom_of_its_element": {"V 3d": 0.91, "Ni 3d": 0.74, "Pt 5d": 0.48}}, "ground_state": {"method": "r²SCAN", "program": "our DFT code", "energy_above_hull_meV_per_atom": 47, "magnetic_order": "none"}, "notes_on_the_results": {"notes": ["Within 1.5 eV of the Fermi level the density of states, per eV and atom and averaged over about 0.1 eV, is highest (2.24) at +1.10 eV. It stays above half of that from +0.83 to +1.33 eV. Within 1.5 eV of the Fermi level it is lowest (0.57) at +0.30 eV."]}, "run_times": {"this_property": ["Our DFT code, r²SCAN single point with density of states (9 atoms, 11×11×11 k-mesh, 21×21×21 k-mesh for the density of states): 1.9 min on 16 vCPUs (AMD EPYC)."]}}